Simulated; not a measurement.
{"formula": "CaHgCl2", "space_group": "R-3m", "property": "refractive index and optical absorption", "method": {"name": "r²SCAN+rVV10 by independent particles, moved to HSE06's gap, without excitons, local fields, phonons or spin–orbit coupling", "program": "dft", "known_error": "In our tests on 54 crystals with direct gaps over 1.2 eV, it missed the refractive index measured below the gap by 3% on average, while Abbe numbers were about a quarter too high, and absorption near the edge was often only half the measured."}, "notes": ["Local fields would lower the index and the absorption most for light polarised perpendicular to its layers. In our tests on four layered semiconductors, that index less the one within the layers was 0.2 to 0.6 too high, so a large birefringence may be half the real one, and a small one many times too small or of the wrong sign. If p, d or f levels of Hg form a band edge, spin–orbit coupling mixes them, which can shrink the spread between polarisations.", "The onsets share the error of HSE06's gap. In our tests on 150 semiconductors to which it gave 1 to 4 eV, HSE06 missed the measured gap by 0.3 eV on average, and was up to about 1 eV too narrow in ionic ones.", "Coordinates of k are in the reciprocal axes of the conventional cell.", "The remaining notes are on the crystal's structure and ground state.", "The gap of a halide in r²SCAN+rVV10 is typically 25 to 35% too narrow, by our tests.", "With spin–orbit coupling a gap in r²SCAN+rVV10 is usually too narrow, so it needn't be nearer the real one than the gap without."], "caution": "Some of these results are doubtful; see the notes after them.", "structure": {"cell": {"a": 4.012, "c": 26.536}, "sites": [["Ca", "3a", 0, 0, 0], ["Hg", "3b", 0, 0, 0.5], ["Cl", "6c", 0, 0, 0.2793]], "relaxed_in": "r²SCAN+rVV10", "starting_structure": "a calculated one from the Alexandria database"}, "values": {"refractive_index_at_long_wavelengths": 1.9, "electronic_permittivity": 3.62, "refractive_index_at_589_nm": 1.98, "refractive_index_at_589_nm_by_polarisation": {"across c": 2.03, "along c": 1.89}, "birefringence_at_long_wavelengths": 0.098, "birefringence_at_589_nm": 0.143, "abbe_number": 14, "onset_of_direct_absorption_at_1_per_μm_eV": 3.87, "onset_above_band_gap_eV": 0.33, "onset_of_direct_absorption_at_10_per_μm_eV": 3.87, "direct_absorption_at_589_nm_per_μm": 0, "efficiency_of_an_ideal_solar_cell_0.5_μm_thick_by_direct_absorption_percent": 0.1}, "ground_state": {"method": "r²SCAN+rVV10", "program": "dft", "energy_above_hull_meV_per_atom": 118, "magnetic_order": "none"}, "notes_on_the_results": {"notes": ["Every transition is moved up by 0.30 eV, which makes the least direct gap 3.87 eV, as in HSE06. The band gap in HSE06 is 3.53 eV, and without phonons nothing is absorbed between the two.", "The transition across r²SCAN+rVV10's least direct gap, at the zone-boundary point k = (0, 0.5, 1), is allowed: its Kane energy 2|p|²/m is 5.10 eV, as a mean over polarisations (7.6 across c and 0.00 along c).", "Some polarisation reaches 1 per μm at 3.87 eV, and at 4.13 eV all of them do, a spread of 0.26 eV. By axis, it is first reached at 3.87 eV across c and 4.13 eV along c.", "Up to 11 eV, the mean ε₂, smoothed by 0.1 eV, has peaks of 4.1 at 4.4 eV, 5.4 at 6.2 eV, 3.9 at 7.8 eV and 4.3 at 9.2 eV.", "Spin–orbit coupling, which is left out, narrows the least direct gap by 0.11 eV, and may move the onsets by as much.", "The remaining notes are on the crystal's structure and ground state.", "The crystal's relaxation began in space group C2/m with 4 atoms in the primitive cell, and ended within 0.03 Å of the higher symmetry of space group R-3m."]}, "run_times": {"this_property": ["HSE06 single point with band energies (4 atoms, 42 k-points, bands at 6 k-points): 12 s on 16 vCPUs (Intel Xeon).", "r²SCAN+rVV10 single point with independent-particle optics (4 atoms, 144 k-points, 50 bands, k·p interpolation between the k-points): 36 s on 4 vCPUs (Intel Xeon).", "r²SCAN+rVV10 single point with independent-particle optics (4 atoms, 144 k-points, 1 k-point for the optics, 17 empty bands): 16 s on 4 vCPUs (Intel Xeon).", "Together these used 6.7 vCPU-minutes."]}}